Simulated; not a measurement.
{"formula": "Ti3TaCo4", "space_group": "R-3m", "property": "orbital make-up of the electronic states", "method": {"name": "r²SCAN, with Löwdin's projections of the states", "program": "our DFT code", "known_error": "In our tests on 61 crystals, our DFT code and VASP agreed within 0.05 eV on a centre and 1 point on a share nine times in ten, but another choice of orbitals often changes a share by 10 to 60% of itself, and typically moves a centre by 0.1 eV, or by 0.3 for an early metal's d and 0.7 for a metal's p."}, "notes": ["Our DFT code projects the states on free atoms' orbitals, made orthogonal by Löwdin's method, and our own script averages over energy, so counts and shares are approximate.", "A shell's centre is the mean energy of the middle 80% of its filled states, over all its element's atoms, and its marks are the means around their 10% and 90% points. Its count includes its share of the bonds, so a formally empty shell has one too.", "Energies are from the Fermi level, and states are counted down to −12 eV, or −17 for Ti 3d and Ta 5d. A shell may have gaps between its marks, so its centre is a mean and needn't be a level. Weight in a distant band can pull a mark far out, and the centre too.", "Densities of states are of both spins, and are converged to about 5%, except beside narrow peaks and in dips. Those at the Fermi level are averaged over about 0.1 eV, so beside a steep edge they take in its tail.", "The rest of the states lies in shells that aren't named, such as most elements' outer s, or in no orbital, as between the atoms. Most metals' empty p shells aren't projected on, so their neighbours' counts and shares take in part of that weight.", "These states are calculated without spin–orbit coupling, which would split Ta 5d.", "The remaining notes are on the crystal's structure and ground state.", "r²SCAN puts the magnetic metals Cr, Fe and Co too low in energy beside many of their compounds, so one that has been made can seem unstable, most of all where that element is among its competing phases.", "r²SCAN can give a metal moments that are too large, or that the real one lacks, and can choose the wrong order."], "values": {"filled_shells": {"Ti 3d": {"electrons_per_atom": 2.9, "centre_eV": -2.29, "lower_mark_eV": -4.3, "upper_mark_eV": -0.4}, "Ta 5d": {"electrons_per_atom": 4.2, "centre_eV": -2.77, "lower_mark_eV": -4.7, "upper_mark_eV": -0.5}, "Co 3d": {"electrons_per_atom": 7.8, "centre_eV": -2.69, "lower_mark_eV": -4.2, "upper_mark_eV": -1.4}}, "states_at_the_fermi_level_per_eV_per_atom": 0.69, "mean_states_per_eV_per_atom_in_ranges_from_the_fermi_level": {"−1.5 to 0 eV": 0.68, "−0.3 to 0 eV": 0.67, "0 to 0.3 eV": 0.72, "0 to 1.5 eV": 1.24}, "shares_at_the_fermi_level_percent": {"Ti 3d": 48, "Ta 5d": 20, "Co 3d": 19, "the rest": 12}, "states_at_the_fermi_level_per_eV_per_atom_of_its_element": {"Ti 3d": 0.89, "Ta 5d": 1.14, "Co 3d": 0.27}}, "structure": {"cell": {"a": 4.255, "c": 20.848}, "sites": [["Ti", "3a", 0, 0, 0], ["Ti", "6c", 0, 0, 0.251], ["Ta", "3b", 0, 0, 0.5], ["Co", "6c", 0, 0, 0.1244], ["Co", "6c", 0, 0, 0.3744]], "relaxed_in": "r²SCAN", "starting_structure": "a calculated one from the Alexandria database"}, "ground_state": {"method": "r²SCAN", "program": "our DFT code", "energy_above_hull_meV_per_atom": 13, "magnetic_order": "ferromagnetic"}, "notes_on_the_results": {"notes": ["Within 1.5 eV of the Fermi level the density of states, per eV and atom and averaged over about 0.1 eV, is highest (2.70) at +1.20 eV. Within 1.5 eV of the Fermi level it is lowest (0.46) at −0.85 eV."]}, "run_times": {"this_property": ["Our DFT code, r²SCAN single point with density of states (8 atoms, 10×10×10 k-mesh, 18×18×18 k-mesh for the density of states, spin-polarised): 77 s on 16 vCPUs (AMD EPYC)."]}}